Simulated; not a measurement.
{"formula": "Rb2FeSe3", "space_group": "Cmcm", "property": "band gap", "method": {"name": "HSE06, without phonons or spin–orbit coupling", "program": "dft", "known_error": "In our tests HSE06 left no gap in two magnets that are measured to have one of about 1 eV or more."}, "notes": ["The calculation keeps the crystal's symmetry, so it could miss a gap that needs orbitals or charges to order, or atoms to pair.", "The remaining notes are on the crystal's structure and ground state.", "Without a U, r²SCAN+rVV10 can turn an insulating sulfide or selenide with moments into a metal, as r²SCAN did GaV₄S₈ in our tests, though most such metals had no gap in HSE06 either.", "r²SCAN+rVV10 can give a metal moments that are too large, or that the real one lacks, and can choose the wrong order."], "values": {"band_gap_eV": 0.0}, "structure": {"cell": {"a": 12.608, "b": 9.379, "c": 6.073}, "sites": [["Rb", "8g", 0.1467, 0.1654, 0.25], ["Fe", "4c", 0, 0.5957, 0.25], ["Se", "4c", 0, 0.8437, 0.25], ["Se", "8e", 0.3619, 0, 0]], "relaxed_in": "r²SCAN+rVV10", "starting_structure": "a calculated one from the Alexandria database"}, "ground_state": {"method": "r²SCAN+rVV10", "program": "dft", "energy_above_hull_meV_per_atom": 72, "band_gap_eV": 0.0, "magnetic_order": "antiferromagnetic"}, "run_times": {"this_property": ["HSE06 single point with band energies (12 atoms, 54 k-points, bands at 10 k-points, spin-polarised): 2.6 min on 16 vCPUs (Intel Xeon).", "HSE06 single point with band energies (12 atoms, 54 k-points, bands at 10 k-points, spin-polarised): 2.1 min on 32 vCPUs (Intel Xeon).", "PBEsol+U single point, 2 runs (12 atoms, 8 k-points, spin-polarised): 11 to 18 s each on 4 vCPUs (Intel Xeon).", "PBEsol+U search for the lowest filling of the orbitals (12 atoms, 8 k-points, spin-polarised, light settings): 17 s on 4 vCPUs (Intel Xeon).", "Together these used 1.9 vCPU-hours."]}}